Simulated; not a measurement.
{"formula": "Mn3Fe2Ge3", "space_group": "P6_3/mcm", "property": "Raman spectrum", "method": {"name": "harmonic modes at Γ, from force constants by displacements in r²SCAN", "program": "The DFT code, with our own scripts for the modes and their symmetries", "known_error": "In our tests on 8 metals, half of 23 measured Raman lines were met within 2.1%, but three were 13 to 15% off."}, "notes": ["Only a few kinds of bond are examined in naming a mode's motion, so it may also stretch others.", "The lines' areas aren't calculated.", "Scattering by magnons is left out.", "The k-points can move a metal's low modes far: in our tests a denser mesh raised one by half in one metal, and made a large imaginary one real in another.", "The remaining notes are on the crystal's structure and ground state.", "r²SCAN puts the magnetic metals Cr, Fe and Co too low in energy beside many of their compounds, so one that has been made can seem unstable, most of all where that element is among its competing phases.", "r²SCAN can give a metal moments that are too large, or that the real one lacks, and can choose the wrong order.", "r²SCAN's large moments on Mn made several metals' volumes over 5% too large in our tests."], "caution": "Some of these results are doubtful; see the notes after them.", "values": {"lines_allowed_by_symmetry": 10, "strongest_line_cm-1": null, "strongest_line_percent_of_area": null, "strongest_line_efficiency_1e-9_per_cm_per_sr": null, "total_efficiency_1e-9_per_cm_per_sr": null, "lines": [{"frequency_cm-1": 87, "symmetry": "E1g", "kinetic_energy_and_motion": "Mn 52%, Ge 39%"}, {"frequency_cm-1": 110, "symmetry": "E2g", "kinetic_energy_and_motion": "Mn 70%, Ge 29%"}, {"frequency_cm-1": 121, "symmetry": "A1g", "kinetic_energy_and_motion": "Mn 69%, Ge 31%"}, {"frequency_cm-1": 153, "symmetry": "E2g", "kinetic_energy_and_motion": "Mn 58%, Ge 24%, Fe 18%"}, {"frequency_cm-1": 179, "symmetry": "E1g", "kinetic_energy_and_motion": "Mn 42%, Fe 38%, Ge 20%; stretches Mn–Ge"}, {"frequency_cm-1": 181, "symmetry": "E2g", "kinetic_energy_and_motion": "Ge 44%, Fe 41%, Mn 15%; stretches Fe–Ge"}, {"frequency_cm-1": 232, "symmetry": "E1g", "kinetic_energy_and_motion": "Fe 52%, Ge 42%; stretches Fe–Ge"}, {"frequency_cm-1": 241, "symmetry": "E2g", "kinetic_energy_and_motion": "Ge 59%, Fe 39%; stretches Fe–Ge"}, {"frequency_cm-1": 243, "symmetry": "A1g", "kinetic_energy_and_motion": "Ge 69%, Mn 31%; stretches Mn–Ge"}, {"frequency_cm-1": 285, "symmetry": "E2g", "kinetic_energy_and_motion": "Mn 55%, Ge 44%; stretches Mn–Ge"}], "optical_modes_by_where_symmetry_allows_them": {"Raman": "2A1g + 3E1g + 5E2g", "infrared": "2A2u + 4E1u", "neither Raman nor infrared": "3A2g + B1g + 3B1u + 2B2g + 2B2u + 3E2u"}}, "structure": {"cell": {"a": 7.183, "c": 4.895}, "sites": [["Mn", "6g", 0.2432, 0, 0.25], ["Fe", "4d", "1/3", "2/3", 0], ["Ge", "6g", 0.6061, 0, 0.25]], "relaxed_in": "r²SCAN", "starting_structure": "a calculated one from the Alexandria database"}, "ground_state": {"method": "r²SCAN", "program": "dft", "energy_above_hull_meV_per_atom": 15, "magnetic_order": "ferromagnetic"}, "notes_on_the_results": {"notes": ["In r²SCAN the crystal has no gap, so any laser would be in resonance.", "A separate calculation of its harmonic spectrum, by frozen waves, found no imaginary mode at its own wavevectors."]}, "run_times": {"this_property": ["r²SCAN finite-difference Γ-point phonons with their ground state (16 atoms, 490 k-points, spin-polarised): 14 min on 16 vCPUs (AMD EPYC)."]}}